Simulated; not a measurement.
{"formula": "Zn2Fe3VO8", "space_group": "C2/m", "property": "effective masses", "method": {"name": "r²SCAN+U without spin–orbit coupling or phonons, as the bare bands' conductivity masses, averaged over each edge's carriers at 300 K", "program": "The DFT code and BoltzTraP2 26.3.1"}, "notes": ["A carrier's mass is the harmonic mean over directions.", "The distance to the next band is the least at one k-point, among the states within 0.1 eV of the edge.", "The moments are held in their order, which a real crystal may have lost at 300 K. Another order, even of nearly the same energy, can halve or double a heavy mass.", "Values are capped at 50 mₑ. A heavier mass is only rough, and the interpolation's noise can make it far too light.", "These masses can depend strongly on the U, and with the same U two codes differed by a quarter in one of our tests. Real carriers in such a crystal may hop as small polarons, which are left out.", "The remaining notes are on the crystal's structure and ground state.", "In our tests on oxides, the gap in r²SCAN with a U missed measured ones by 0.5 eV on average, and was about as often too wide as too narrow.", "r²SCAN+U can choose the wrong magnetic order, or give one to a crystal that really has none.", "With a U, an order of the d orbitals can distort a crystal far more than it really does."], "caution": "Some of these results are doubtful; see the notes after them.", "values": {"electron_mass_mₑ": 2.7, "electron_masses_by_direction_mₑ": {"along b": 1.2, "along a": 3.2, "normal to the ab plane": "over 50"}, "electron_density_of_states_mass_mₑ": 3.7, "effective_density_of_conduction_states_at_300_K_per_cm3": 1.8e+20, "distance_to_the_next_conduction_band_of_its_spin_eV": 0.28, "hole_mass_mₑ": 3.7, "hole_masses_by_direction_mₑ": {"along a": 1.7, "along b": 4.9, "normal to the ab plane": "over 50"}, "hole_density_of_states_mass_mₑ": 5.9, "effective_density_of_valence_states_at_300_K_per_cm3": 3.6e+20, "distance_to_the_next_valence_band_of_its_spin_eV": 0.09}, "structure": {"cell": {"a": 10.323, "b": 5.95, "c": 5.955, "beta": 124.81}, "sites": [["Zn", "4i", 0.3736, 0, 0.1227], ["Fe", "2a", 0, 0, 0], ["Fe", "4f", 0.25, 0.25, 0.5], ["V", "2c", 0, 0, 0.5], ["O", "4i", 0.238, 0, 0.2571], ["O", "4i", 0.2421, 0, 0.7215], ["O", "8j", 0.0087, 0.2288, 0.2628]], "relaxed_in": "r²SCAN+U (U = 2.5 eV on Fe and 1 eV on V)", "starting_structure": "a guess, made by putting other elements into another crystal's structure, and relaxing or resizing it with learned potentials"}, "ground_state": {"method": "r²SCAN+U", "program": "dft", "energy_above_hull_meV_per_atom": 0, "magnetic_order": "antiferromagnetic", "kind_of_order_is_decided_in_this_method": false}, "notes_on_the_results": {"notes": ["Electrons: 1.24 mₑ along b, 3.24 along a and 380 normal to the ab plane, with a harmonic mean of 2.69. Their density-of-states mass, with all bands and valleys, is 3.73 mₑ. At the edge's own wavevector, the next band of its spin lies 0.36 eV higher. Among the states within 0.1 eV of the edge, that vertical distance falls to about 0.28 eV.", "Holes: 1.68 mₑ along a, 4.86 along b and 120 normal to the ab plane, with a harmonic mean of 3.70. Their density-of-states mass, with all bands and valleys, is 5.94 mₑ. At the edge's own wavevector, the next band of its spin lies 0.22 eV lower. Among the states within 0.1 eV of the edge, that vertical distance falls to about 0.09 eV.", "The gap of these bands, 0.81 eV, is well under HSE06's, 1.78, but HSE06 can overstate the gaps of such compounds, so either may be the nearer.", "The magnetic cell is twice as large as the crystal's primitive cell. That folds the bands, so the next band can be the same one, brought from another wavevector.", "The remaining notes are on the crystal's structure and ground state.", "The crystal's structure is within 0.1 Å of space group R-3m.", "The crystal's relaxation began in space group R-3m with 14 atoms in the primitive cell, and didn't keep that symmetry.", "The magnetic order is undecided, since the lowest states are too close to rank with confidence.", "The gap depends on the order: in r²SCAN+U and on the same k-points, another state, with a net moment of 13.0 μB per formula unit, has a gap that is 0.40 eV narrower."], "on_the_method": {"known_error": "We have no test on magnets or on bands as narrow as its holes', whose masses depend strongly on the functional and the U, and whose real carriers often hop as small polarons."}}, "run_times": {"this_property": ["r²SCAN+U single point with band energies, 5 runs (28 atoms, 147 k-points, spin-polarised): from 67 s (bands at 57 k-points) to 3.3 min (bands at 320 k-points) on 16 vCPUs (AMD EPYC), summing to 12 min.", "BoltzTraP2, band interpolation and Boltzmann transport (28 atoms, 10 bands, 567 irreducible k-points): 8 s on 4 vCPUs (AMD EPYC).", "Together these used 3.3 vCPU-hours."]}}